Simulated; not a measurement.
{"material": "amorphous SiO₂/largely crystalline HfO₂ with an oxide layer of Zr, at 3.6×10¹⁴ cations/cm²", "family": "thinner and thicker dipole layers between amorphous silica and largely crystalline hafnia", "design": {"dopant": "Zr", "codopant": null, "share": 50, "cations": 4}, "added_cations_1e14_per_cm2": {"Zr": 3.63}, "method": "Learned potentials made this structure. NEP89 quenched the two films, and PET-MAD relaxed them, and then, with every mass set to 25 u, melted the middle of the stack at 5000 K, held it at 3200 K for 4.5 ps, cooled it to 1400 K in 9 ps and then to 100 K, and relaxed it. r²SCAN at 500 eV (PAW, Γ point, dipole correction) then relaxed it for up to 12 steps, towards 0.12 eV/Å. Atoms tagged 0 stayed where the potentials put them, and those tagged 2 moved as one body. The undoped stacks' and crystalline oxides' values were calculated beforehand in the DFT code, with the same PAW files. A threshold shift is the vacuum step of a blank, which is the same stack with a layer of HfO₂, less this stack's. The blank's layer has as many cations as this one. What HSE06 adds to the blank is taken from a blank with eight. No cell was tested for whether bonds still join the silica to the hafnia.", "check_against_measurements": "At this dose the method failed its check. With La, Al and Y, mean shifts from the blank were 0.165 V off, where predicting no shift gives 0.166, though the three came out in the measured order. From the stack with no layer, which wasn't the check's zero, they were 0.05 V off. The measured values were interpolated or scaled from other doses, and the other elements and quantities are unchecked at this one. No measured shift was compared for Zr.", "limits": "There is no silicon channel, gate metal or fixed charge, and the layer was put at the interface by hand. The potentials have no explicit long-range electrostatics. PET-MAD's energies favour large dipoles more than r²SCAN's do, so it probably exaggerates differences between layers. The slab's free faces can set its gap. The melt's height is fixed by an assumed volume for each oxide, which the added thickness mostly repeats.", "note": "This is one small glass. Its step scatters from glass to glass by 0.6 to 1.2 V, depending on the layer, so only the mean of many is a prediction. A state's shares are as the DFT code divides it among the atoms, and another division would give other shares.", "zero_of_the_shifts": "The blank only adds HfO₂ to HfO₂, which should shift nothing, yet its vacuum step lies 0.21 ± 0.05 V from that of the stack with no layer, for an unknown cause. So the zero of these shifts is unsure by about that much, and those from the blank were mostly more negative than the measured ones. This layer's mean shift is negative from the blank and positive from the stack with no layer, so the calculation doesn't show which way it moves a threshold.", "threshold_shift_of_all_cells_V": {"mean": -0.005, "standard_error": 0.066, "cells": 126, "mean_from_the_stack_with_no_layer": 0.207}, "r2SCAN": {"vacuum_step_hafnia_less_silica_eV": -0.767, "slab_gap_eV": 4.099, "highest_filled_state_shares": {"Si": 0.0, "O": 0.95, "Hf": 0.05, "Zr": 0.0}, "lowest_empty_state_shares": {"Si": 0.01, "O": 0.44, "Hf": 0.4, "Zr": 0.16}, "threshold_shift_V": -1.096, "largest_force_left_eV_per_angstrom": 0.089, "dopants": {"Zr": {"effective_coordination_number": 5.07, "oxygen_bond_angstrom": 2.056, "share_of_its_oxygens_on_Si": 0.06, "share_of_its_oxygens_on_Hf": 0.82}}, "Si_O_Si_bridges": 46, "oxygens_on_one_Si": 4, "O_O_bonds": 0}, "structure_from_the_learned_potentials": {"cell_angstrom": [10.5, 10.5, 28.0], "elements": "Si O Si O O O O O O Si O O O O Si Si O Si O Si O O O O Si O Si Si O O Si O O Si Si Si O O O Si O Si O O O Si Si Si Si O O O O O O O O O O O Si Si O O Si O O Si O O O O Hf O O O O O O O O O O O Hf Hf Hf O Hf O O O O O Hf Hf O O Hf O Hf O O O Hf O O O O Hf Hf O O Hf O O O O Hf Hf O O Hf Hf O O Hf O O Hf O O O Hf Hf O O O Hf O Hf O Hf O O O Zr O O Zr O O O Zr O Zr", "tags": "111010101100101011100001100001100000100110101101111001101110001000011100111121222112111212221112212122221211222122212111211211122111122112212222111111111111", "positions_angstrom": [[4.191, 9.716, 11.678], [0.024, 1.105, 10.567], [1.98, 8.326, 13.143], [9.895, 1.526, 6.293], [6.068, 2.767, 12.547], [2.95, 8.216, 5.571], [0.62, 8.557, 13.975], [3.954, 6.67, 8.996], [8.582, 2.346, 12.068], [10.026, 1.626, 12.054], [7.539, 0.433, 5.525], [5.524, 9.154, 5.496], [1.584, 7.55, 11.766], [8.316, 4.594, 7.937], [6.808, 8.728, 10.888], [4.426, 3.384, 8.819], [3.278, 2.431, 12.694], [7.219, 4.513, 9.082], [2.022, 2.74, 10.436], [0.412, 2.685, 6.836], [1.203, 8.597, 7.482], [1.874, 0.763, 8.46], [1.94, 2.366, 6.42], [7.511, 5.881, 9.885], [8.248, 6.154, 11.295], [10.326, 4.081, 6.271], [7.068, 9.426, 5.966], [8.041, 10.284, 8.566], [0.317, 2.795, 8.465], [5.987, 8.038, 9.689], [2.004, 3.296, 11.983], [9.375, 7.399, 7.516], [2.1, 6.208, 7.065], [9.219, 7.242, 5.899], [4.06, 9.236, 6.226], [2.875, 1.327, 7.27], [0.554, 2.827, 12.487], [3.12, 4.274, 8.49], [8.546, 5.795, 5.574], [7.439, 3.393, 11.784], [5.674, 9.061, 12.059], [1.636, 7.568, 6.292], [7.798, 7.681, 11.644], [5.764, 4.244, 8.466], [7.353, 3.335, 10.18], [4.66, 2.257, 11.786], [8.265, 1.59, 6.402], [4.473, 8.17, 9.179], [0.633, 6.895, 10.668], [4.588, 3.129, 10.431], [7.606, 9.968, 10.129], [0.289, 7.352, 5.366], [3.415, 0.221, 6.227], [9.87, 6.072, 11.307], [3.676, 9.013, 10.311], [9.588, 9.929, 8.23], [7.789, 0.358, 15.217], [4.643, 0.726, 11.347], [9.845, 0.559, 13.216], [7.849, 1.303, 7.98], [10.303, 8.498, 8.28], [2.657, 5.803, 8.54], [1.473, 5.961, 9.644], [7.112, 9.356, 7.598], [8.732, 4.411, 6.393], [4.313, 8.902, 7.777], [8.168, 8.371, 5.365], [1.059, 1.797, 9.501], [2.95, 9.629, 12.724], [10.467, 8.101, 9.818], [4.19, 2.051, 7.916], [7.878, 3.098, 5.9], [5.957, 2.19, 18.597], [5.927, 9.058, 18.292], [0.889, 5.749, 18.921], [0.854, 8.322, 18.935], [0.9, 4.211, 22.634], [2.87, 5.959, 16.661], [4.402, 4.212, 22.634], [0.901, 9.461, 22.635], [9.653, 1.802, 20.625], [2.752, 0.475, 16.548], [9.934, 2.729, 16.874], [7.902, 9.46, 22.634], [7.514, 9.89, 17.052], [4.438, 10.055, 17.288], [8.376, 4.015, 16.63], [4.403, 9.46, 22.634], [2.512, 6.888, 18.46], [6.152, 9.778, 20.815], [6.15, 1.804, 20.625], [9.653, 9.777, 20.814], [7.885, 0.486, 18.815], [8.401, 2.895, 14.856], [2.671, 5.5, 14.414], [2.651, 8.31, 22.205], [4.398, 7.02, 22.572], [0.706, 5.706, 14.554], [9.653, 3.06, 22.207], [6.187, 6.279, 16.736], [4.402, 5.645, 21.104], [7.904, 4.211, 22.635], [7.904, 7.019, 22.575], [4.403, 1.77, 22.582], [9.782, 6.946, 18.377], [2.652, 4.529, 20.816], [4.456, 6.188, 18.814], [0.181, 8.018, 16.652], [9.653, 4.524, 20.812], [6.152, 3.06, 22.208], [9.653, 8.309, 22.206], [6.338, 3.578, 16.141], [0.902, 7.018, 22.579], [4.403, 0.398, 21.109], [2.646, 7.056, 20.621], [3.007, 8.685, 17.636], [0.903, 1.77, 22.58], [4.648, 3.532, 18.256], [2.985, 1.799, 15.016], [9.707, 1.325, 15.091], [2.654, 1.808, 20.627], [4.544, 0.669, 18.949], [9.554, 1.616, 18.489], [2.652, 3.062, 22.209], [0.754, 0.591, 18.916], [3.325, 3.673, 15.466], [1.122, 9.677, 17.518], [6.153, 4.528, 20.817], [6.153, 7.053, 20.623], [6.487, 1.896, 14.999], [7.987, 5.936, 19.021], [6.004, 1.029, 16.88], [7.969, 7.193, 14.564], [7.903, 0.395, 21.107], [0.902, 5.647, 21.105], [8.214, 8.183, 17.76], [5.757, 9.027, 15.839], [7.902, 1.769, 22.577], [0.904, 0.397, 21.108], [7.874, 3.059, 18.365], [7.904, 5.644, 21.105], [9.655, 7.053, 20.623], [6.152, 8.31, 22.205], [2.653, 9.781, 20.818], [3.023, 7.418, 13.976], [7.705, 4.935, 12.272], [6.416, 7.162, 18.559], [9.329, 5.752, 16.674], [9.718, 0.113, 16.872], [6.059, 7.265, 14.931], [1.099, 1.663, 14.805], [4.787, 1.151, 14.411], [4.817, 5.7, 14.682], [10.0, 7.135, 14.998], [2.387, 4.752, 12.511], [4.607, 4.866, 16.776]]}, "structure_after_r2SCAN": {"cell_angstrom": [10.5, 10.5, 28.0], "elements": "Si O Si O O O O O O Si O O O O Si Si O Si O Si O O O O Si O Si Si O O Si O O Si Si Si O O O Si O Si O O O Si Si Si Si O O O O O O O O O O O Si Si O O Si O O Si O O O O Hf O O O O O O O O O O O Hf Hf Hf O Hf O O O O O Hf Hf O O Hf O Hf O O O Hf O O O O Hf Hf O O Hf O O O O Hf Hf O O Hf Hf O O Hf O O Hf O O O Hf Hf O O O Hf O Hf O Hf O O O Zr O O Zr O O O Zr O Zr", "tags": "111010101100101011100001100001100000100110101101111001101110001000011100111121222112111212221112212122221211222122212111211211122111122112212222111111111111", "positions_angstrom": [[4.319, 9.657, 11.672], [0.028, 1.094, 10.501], [2.218, 8.184, 13.146], [9.895, 1.526, 6.293], [6.173, 2.694, 12.449], [2.95, 8.216, 5.571], [0.958, 8.403, 14.122], [3.954, 6.67, 8.996], [8.676, 2.279, 12.069], [10.124, 1.562, 12.018], [7.539, 0.433, 5.525], [5.524, 9.154, 5.496], [1.638, 7.538, 11.762], [8.316, 4.594, 7.937], [6.874, 8.667, 10.857], [4.426, 3.384, 8.819], [3.424, 2.201, 12.639], [7.228, 4.484, 9.083], [2.098, 2.644, 10.409], [0.412, 2.685, 6.836], [1.203, 8.597, 7.482], [1.874, 0.763, 8.46], [1.94, 2.366, 6.42], [7.539, 5.833, 9.91], [8.315, 6.097, 11.3], [10.326, 4.081, 6.271], [7.068, 9.426, 5.966], [8.041, 10.284, 8.566], [0.317, 2.795, 8.465], [6.037, 7.997, 9.653], [2.155, 3.128, 11.973], [9.375, 7.399, 7.516], [2.1, 6.208, 7.065], [9.219, 7.242, 5.899], [4.06, 9.236, 6.226], [2.875, 1.327, 7.27], [0.688, 2.72, 12.499], [3.12, 4.274, 8.49], [8.546, 5.795, 5.574], [7.535, 3.321, 11.74], [5.779, 8.992, 12.04], [1.636, 7.568, 6.292], [7.849, 7.621, 11.632], [5.764, 4.244, 8.466], [7.44, 3.28, 10.136], [4.796, 2.156, 11.707], [8.265, 1.59, 6.402], [4.512, 8.151, 9.168], [0.673, 6.9, 10.668], [4.637, 3.083, 10.404], [7.646, 9.932, 10.123], [0.289, 7.352, 5.366], [3.415, 0.221, 6.227], [9.934, 6.045, 11.312], [3.737, 8.964, 10.329], [9.588, 9.929, 8.23], [8.263, -0.073, 15.131], [4.806, 0.635, 11.234], [10.025, 0.376, 13.054], [7.849, 1.303, 7.98], [10.303, 8.498, 8.28], [2.657, 5.803, 8.54], [1.48, 5.952, 9.638], [7.112, 9.356, 7.598], [8.732, 4.411, 6.393], [4.313, 8.902, 7.777], [8.168, 8.371, 5.365], [1.074, 1.787, 9.479], [3.136, 9.544, 12.777], [10.484, 8.095, 9.817], [4.19, 2.051, 7.916], [7.878, 3.098, 5.9], [6.446, 1.784, 18.472], [6.446, 8.638, 18.115], [1.416, 5.335, 18.771], [1.394, 7.934, 18.849], [1.438, 3.785, 22.487], [3.366, 5.621, 16.508], [4.939, 3.785, 22.488], [1.439, 9.034, 22.488], [10.191, 1.376, 20.478], [3.248, 0.094, 16.403], [10.437, 2.33, 16.743], [8.439, 9.033, 22.487], [8.028, 9.476, 16.96], [4.932, 9.664, 17.119], [8.852, 3.603, 16.51], [4.94, 9.033, 22.488], [3.028, 6.504, 18.327], [6.69, 9.351, 20.668], [6.688, 1.378, 20.478], [10.19, 9.35, 20.667], [8.418, 0.065, 18.696], [8.865, 2.467, 14.778], [3.11, 5.265, 14.302], [3.188, 7.883, 22.058], [4.936, 6.593, 22.425], [1.14, 5.404, 14.457], [10.19, 2.634, 22.06], [6.653, 5.891, 16.568], [4.94, 5.218, 20.958], [8.442, 3.784, 22.488], [8.442, 6.592, 22.428], [4.941, 1.344, 22.435], [10.311, 6.525, 18.272], [3.189, 4.102, 20.669], [4.973, 5.767, 18.661], [0.73, 7.541, 16.618], [10.19, 4.098, 20.665], [6.69, 2.633, 22.061], [10.19, 7.882, 22.059], [6.8, 3.211, 15.97], [1.44, 6.592, 22.432], [4.941, -0.029, 20.962], [3.184, 6.629, 20.474], [3.528, 8.296, 17.51], [1.44, 1.343, 22.434], [5.14, 3.123, 18.093], [3.406, 1.452, 14.881], [10.175, 0.898, 14.993], [3.191, 1.381, 20.48], [5.073, 0.246, 18.804], [10.088, 1.198, 18.351], [3.19, 2.635, 22.062], [1.289, 0.19, 18.776], [3.745, 3.34, 15.318], [1.64, 9.258, 17.394], [6.691, 4.101, 20.67], [6.69, 6.626, 20.476], [6.956, 1.475, 14.904], [8.503, 5.51, 18.87], [6.505, 0.643, 16.749], [8.439, 6.873, 14.421], [8.441, -0.032, 20.96], [1.439, 5.22, 20.958], [8.73, 7.744, 17.587], [6.192, 8.652, 15.672], [8.44, 1.342, 22.43], [1.441, -0.029, 20.961], [8.361, 2.623, 18.215], [8.442, 5.218, 20.958], [10.193, 6.626, 20.476], [6.69, 7.883, 22.058], [3.191, 9.354, 20.671], [3.315, 7.18, 13.78], [7.793, 4.856, 12.257], [6.929, 6.737, 18.403], [9.793, 5.348, 16.544], [10.229, -0.315, 16.774], [6.529, 6.905, 14.786], [1.544, 1.192, 14.589], [5.219, 0.848, 14.261], [5.222, 5.42, 14.495], [10.415, 6.768, 14.963], [2.689, 4.558, 12.411], [5.072, 4.458, 16.616]]}, "run_times": ["melt and quench of 2 cells with the learned potential PET-MAD, 64 runs (156 atoms): 1,876 to 5,556 s each on 4 vCPUs (AMD EPYC, Intel Xeon).", "r²SCAN relaxation, 128 runs (156 atoms): 100 to 693 s each on 16 vCPUs (AMD EPYC, Intel Xeon).", "HSE06 single point, 4 runs (156 atoms): 367 to 879 s each on 16 vCPUs (AMD EPYC, Intel Xeon)."]}